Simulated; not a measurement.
{"formula": "SrGeRuO5", "space_group": "C2/c", "property": "magnetic ordering temperature, exchange couplings and magnons", "method": {"name": "r²SCAN linear response, with a classical Monte Carlo", "program": "The DFT code and UppASD 6.0.2", "known_error": "On insulators it came within a fifth of the measured ordering temperature for 10 of 16 in our first test, but within a quarter for only 3 of 11 in a second, where it gave 0.5 to 5 times the measured one."}, "notes": ["The spins are turned slightly, with all the electrons free to relax, and the energy is mapped on E = −Σ J e·e over pairs of unit vectors, so a positive J favours parallel spins.", "The response is on a k-mesh of 90 points, with 332 empty bands and a smearing of 0.05 eV.", "The Curie–Weiss temperature is much rougher than an ordering temperature, and can have the wrong sign where couplings compete.", "A coupling's neighbours are the number of such pairs that an atom of its first site has, on average.", "With the same couplings, quantum spins S would have mean-field and Curie–Weiss temperatures (S + 1)/S times as large as these classical ones.", "The remaining notes are on the crystal's structure and ground state.", "r²SCAN can choose the wrong magnetic order, or give one to a crystal that really has none."], "caution": "Some of these results are doubtful; see the notes after them.", "values": {"neel_temperature_K": null, "mean_field_temperature_K": 805, "curie_weiss_temperature_K": -696, "model_keeps_the_order": true, "magnon_bandwidth_meV": 333, "fastest_magnon_speed_km_per_s": 190, "mean_spins_with_what_they_induce_μB": {"Ru": 1.34}, "chief_couplings": [{"pair": "Ru–Ru", "distance_Å": 3.59, "neighbours": 2, "spins": "opposed", "J_meV": -95.6}, {"pair": "Ru–Ru", "distance_Å": 5.71, "neighbours": 2, "spins": "opposed", "J_meV": -0.38}, {"pair": "Ru–Ru", "distance_Å": 5.71, "neighbours": 2, "spins": "opposed", "J_meV": 0.13}, {"pair": "Ru–Ru", "distance_Å": 7.18, "neighbours": 2, "spins": "parallel", "J_meV": 6.7}]}, "structure": {"cell": {"a": 6.83, "b": 9.164, "c": 7.175, "beta": 113.78}, "sites": [["Sr", "4e", 0, 0.3362, 0.25], ["Ge", "4e", 0, 0.6902, 0.25], ["Ru", "4a", 0, 0, 0], ["O", "4e", 0, 0.0543, 0.25], ["O", "8f", 0.1064, 0.2061, 0.6067], ["O", "8f", 0.1878, 0.4298, 0.9231]], "relaxed_in": "r²SCAN", "starting_structure": "a calculated one from the Alexandria database"}, "ground_state": {"method": "r²SCAN", "program": "dft", "energy_above_hull_meV_per_atom": 18, "magnetic_order": "antiferromagnetic"}, "notes_on_the_results": {"notes": ["In this calculation it is an insulator. That is judged on a k-mesh, between whose points so narrow a gap may close.", "All of one atom's couplings add up to: Ru +208 meV. In such a sum each counts as positive where it favours this order. The model fades them out between 7 and 14 Å, and each sum is of the faded ones, though the chief couplings are given whole. In the model, parallel spins lie 194 meV per spin above this order, with the structure held.", "This order isn't quite stable in the model, but cooling it in UppASD finds nothing that is lower by a thousandth of its energy.", "In a classical Monte Carlo (UppASD) it orders at 89 K, against 805 K in mean field. Its couplings of over a twentieth of the strongest join the spins only into chains. The Monte Carlo's figure then rests on what little holds the order together, and on the shape of the sample that was simulated, so it isn't given as a value. Whether and where the real crystal orders would also depend on quantum fluctuations and on the anisotropy, which is left out.", "The magnons are from linear spin-wave theory without anisotropy. The long waves' speed in the slowest direction couldn't be settled.", "The remaining notes are on the crystal's structure and ground state.", "Without a U, the gap in r²SCAN of a compound with moments on an open d shell can be several times too narrow.", "The ground state leaves out spin–orbit coupling, which is strong on Ru, and can change or remove the moments, and with them the order and any gap."]}, "run_times": {"this_property": ["r²SCAN single point (32 atoms, 40 k-points, spin-polarised, light settings): 12 s on 16 vCPUs (AMD EPYC).", "r²SCAN single point with exchange couplings (32 atoms, 90 k-points, spin-polarised): 23 min on 16 vCPUs (AMD EPYC).", "UppASD, classical Heisenberg Monte Carlo temperature scan with the model's ground state and spin waves (4 spins and 212 couplings per cell, supercells of some thousands of spins): 17 s on 16 vCPUs (AMD EPYC).", "Together these used 6.2 vCPU-hours."]}}